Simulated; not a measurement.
{"formula": "Mo2N", "space_group": "I4_1/amd", "property": "surface energy and work function", "of": {"face": "(1 1 0)", "termination": "Mo2N, with Mo2N at 1.50 Å beneath it as cut"}, "method": {"name": "r²SCAN on a slab", "program": "dft", "known_error": "In our r²SCAN tests, work functions were 0.2 eV too low on average and up to 0.7 (37 faces of 16 crystals), and five elements' mean surface energies within 21% of measurement; compounds' are untested."}, "notes": ["The surface stress is rough: in our test on one face of a metal, it went from 0.8 to 1.9 N/m with the mesh and the thickness.", "The cut breaks 50.4 Mo–Mo (2.76 to 3.06 Å) and 16.8 Mo–N (2.13 Å) bonds per nm², for the two new faces together.", "The slab is bare and stoichiometric. A learned potential (PET-OMat) chose its cut and starting positions, from which r²SCAN relaxed it, with its middle held. A reconstruction may have been missed, and no other thickness was tried.", "The remaining notes are on the crystal's structure and ground state.", "A real form can lie above another if it is made at high pressure or temperature. DFT can also misrank two forms, as r²SCAN puts rutile above anatase, and hcp Co above bcc."], "caution": "The crystal's structure or ground state is in some doubt; see the notes after the results.", "values": {"surface_energy_J_per_m2": 2.78, "work_function_eV": 4.09, "tensile_surface_stress_averaged_over_directions_N_per_m": -0.4, "outer_atoms_move_out_from_slab_middle_A": {"N": 0.22, "Mo": -0.18}}, "measured": ["Measured on Mo2N (phase not stated): work function 5.33 eV."], "structure": {"origin_choice": 2, "cell": {"a": 4.256, "c": 7.92}, "sites": [["Mo", "8e", 0, 0.25, 0.1389], ["N", "4a", 0, 0.75, 0.125]], "relaxed_in": "r²SCAN", "starting_structure": "a measured one from the Crystallography Open Database", "slab": {"atoms": 30, "thickness_A": 15.0, "surface_cell": {"a": 4.97, "b": 4.97, "gamma": 105.5}}}, "ground_state": {"method": "r²SCAN", "program": "dft", "energy_above_hull_meV_per_atom": 44, "magnetic_order": "none"}, "notes_on_the_results": {"notes": ["The remaining notes are on the crystal's structure and ground state.", "Another structure of this formula, one built by analogy with a form of Tc₂N, in space group P6_3/mmc, lies 25 meV per atom below the crystal."]}, "run_times": {"this_property": ["The learned potential PET-OMat, first guess at the structure, which DFT may not use (6 atoms): 10 s on 4 vCPUs (AMD EPYC).", "The learned potential PET-OMat, screening and relaxations of candidate slabs, 3 runs (at most 112 atoms): from 36 s (1 face) to 2.9 min (12 faces) on 16 vCPUs, summing to 4.2 min.", "r²SCAN relaxation in a fixed cell, 3 runs (cell with vacuum): from 2.7 min (24 atoms, 81 k-points, 5 steps) to 4.0 min (30 atoms, 64 k-points, 6 steps) on 16 vCPUs, summing to 9.7 min.", "r²SCAN single point, 3 runs (cell with vacuum): from 38 s (24 atoms, 169 k-points) to 72 s (30 atoms, 121 k-points) on 16 vCPUs (Intel Xeon), summing to 2.5 min.", "r²SCAN single point, 3 runs (6 atoms): from 12 s (2,662 k-points) to 23 s (3,042 k-points) on 4 vCPUs (AMD EPYC), summing to 56 s.", "Together these used 4.5 vCPU-hours.", "These runs were for 3 cuts of its faces together."]}}